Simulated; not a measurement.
{"formula": "FeNiPt2", "space_group": "Cmmm", "property": "relaxed structure and formation energy", "method": {"name": "r²SCAN", "program": "our DFT code", "known_error": "On magnetic metals in our tests, it missed measured formation enthalpies by 0.08 eV per atom and volumes by 2% on average. Its competing phases and elements may have used any of our builds. Put on one zero, their energies agreed within 0.13 meV per atom in nine of ten, but about one magnetic run in fifty ended in another state."}, "notes": ["A learned potential took the relaxation's first steps, and DFT finished it. No distortion of lower symmetry was looked for, except any that an order of spins or orbitals brings, so the crystal may be unstable against one.", "The values with spin–orbit coupling rest on a further run, with no atom moved and the spins started along c. All the others leave it out. In our tests on six compounds, our DFT code and VASP differed by 0.01 eV per atom on average in the coupling's effect on the formation energy.", "The hull is built from a list of measured and predicted phases of these elements, in the same method. Most of those were relaxed by a learned potential and then loosely by DFT, which in a few left the potential's cell as it was.", "In our tests the cohesive energies of 22 transition metals missed by 0.4 eV per atom on average, and a compound carries its elements' errors in proportion.", "The states at the Fermi level are averaged over about 0.1 eV.", "The formation energy is relative to ferromagnetic bcc Fe, ferromagnetic fcc Ni and fcc Pt.", "r²SCAN puts the magnetic metals Cr, Fe and Co too low in energy beside many of their compounds, so one that has been made can seem unstable, most of all where that element is among its competing phases. In our tests, the formation energies of CoSb, Co₂P, Zr₂Co, HfCo₂, FeGe, FeSi and Cr₃Si lay about 0.1 to 0.2 eV per atom above measured ones, but those of Pt's alloys with Cr or Fe (CrPt₃, FePt, FePt₃ and Fe₃Pt) lay about as far below.", "r²SCAN can give a metal moments that are too large, or that the real one lacks, and can choose the wrong order."], "values": {"formation_energy_eV_per_atom": -0.249, "energy_above_hull_meV_per_atom": 56, "cohesive_energy_eV_per_atom": 5.42, "band_gap_eV": 0.0, "states_at_fermi_level_per_eV_per_atom": 0.78, "unenhanced_sommerfeld_coefficient_mJ_per_K2_per_mol_of_atoms": 1.84, "density_g_per_cm3": 15.47, "volume_Å3_per_atom": 13.54, "magnetic_order": "ferromagnetic", "kind_of_order_is_decided_in_this_method": true, "net_moment_μB_per_formula_unit": 5.03, "formation_energy_with_spin_orbit_eV_per_atom": -0.236, "band_gap_with_spin_orbit_eV": 0.0, "states_at_fermi_level_with_spin_orbit_per_eV_per_atom": 0.79, "dimensions_of_bonding": 3, "is_polar": false, "nearest_neighbours_Å": {"Fe–Pt": 2.65, "Ni–Pt": 2.65}, "neighbours": {"Fe": "8 Pt at 2.65 Å, 2 Ni at 2.72 Å and 2 Fe at 2.74 Å [cuboctahedron]", "Ni": "8 Pt at 2.65 Å, 2 Fe at 2.72 Å and 2 Ni at 2.74 Å [cuboctahedron]", "Pt": "4 Fe at 2.65 Å, 4 Ni at 2.65 Å and 4 Pt (2 at 2.72 and 2 at 2.74 Å) [cuboctahedron]"}, "lowest_mixture_of_other_formulas": [{"formula": "Fe2Ni3Pt3", "space_group": "Pmmm", "share_of_atoms": 0.5, "formation_energy_eV_per_atom": -0.266, "structure_is_from": "Alexandria"}, {"formula": "Fe2NiPt5", "space_group": "Pbam", "share_of_atoms": 0.5, "formation_energy_eV_per_atom": -0.294, "structure_is_from": "Alexandria"}], "energy_above_that_mixture_meV_per_atom": 31}, "measured": ["Measured on Pt2FeNi (ferronickelplatinum, P4/mmm): density 15.39 g/cm³ (calculated from X-ray cell).", "Measured on Pt2FeNi (ferronickelplatinum, P4/mmm): density 15.39 g/cm³."], "structure": {"cell": {"a": 5.435, "b": 7.273, "c": 2.741}, "sites": [["Fe", "2a", 0, 0, 0], ["Ni", "2b", 0.5, 0, 0], ["Pt", "4f", 0.25, 0.25, 0.5]], "relaxed_in": "r²SCAN", "before_relaxation": {"source": "a calculated one from the Alexandria database", "space_group": "Cmmm", "cell": {"a": 5.472, "b": 7.376, "c": 2.735}, "sites": [["Fe", "2a", 0, 0, 0], ["Ni", "2b", 0.5, 0, 0], ["Pt", "4f", 0.25, 0.25, 0.5]]}}, "notes_on_the_results": {"notes": ["The crystal lies 56 meV per atom above another structure of this formula, one from the Materials Project in space group P4/mmm. That structure has a formation energy of −0.305 eV per atom and 13.5 Å³ per atom, and is listed with 4 atoms in its primitive cell. On its own mesh of k-points, that structure's gap is zero in r²SCAN."]}, "run_times": {"relaxation_and_ground_state": ["The learned potential PET-OMat, first guess at the structure, which DFT may not use (4 atoms): 7 s on 4 vCPUs (AMD EPYC).", "Our DFT code, r²SCAN single point, 12 runs: from 9 s (4 atoms, 784 k-points, light settings) to 27 s (8 atoms, 432 k-points, spin-polarised, light settings) on 4 vCPUs (Intel Xeon), summing to 3.5 min.", "Our DFT code, r²SCAN single point, 7 runs (spin-polarised): from 17 s (16 atoms, 216 k-points, light settings) to 51 s (8 atoms, 1,872 k-points) on 16 vCPUs (Intel Xeon), summing to 3.7 min.", "Our DFT code, r²SCAN relaxation, 4 runs (spin-polarised): from 13 s (4 atoms, 704 k-points, 6 steps) to 31 s (16 atoms, 192 k-points, 6 steps) on 16 vCPUs, summing to 1.7 min.", "Our DFT code, r²SCAN single point with band energies (4 atoms, 3,744 k-points, bands at 611 k-points, spin-polarised): 19 s on 16 vCPUs (Intel Xeon).", "Our DFT code, r²SCAN single point with density of states (4 atoms, 2,662 k-points, spin-polarised): 40 s on 16 vCPUs (Intel Xeon).", "Our DFT code, r²SCAN+SOC single point with density of states (4 atoms, 2,662 k-points): 31 s on 16 vCPUs (Intel Xeon).", "Together these used 2.1 vCPU-hours."]}}